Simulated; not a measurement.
{"series": "Permittivity and gap: Ruddlesden–Popper Srₙ₊₁HfₙO₃ₙ₊₁, as a (001) film at 0% biaxial strain", "what_changes": "n", "about": "These values are gathered from the members' own records, and the series may have further members that aren't given here. A pair of members is compared in the methods that have both. The methods disagree on it if two put it in opposite orders, each by more than any stated margin, and it's otherwise too close to tell if one is within that margin. Signs are counted likewise. A percentage is null where the mean size is within the margin. Agreement between methods doesn't show that they're right.", "quantities": [{"quantity": "1000 over the static permittivity normal to the film", "methods_and_checks": ["DFT in VASP at 0 K, in small ordered cells, from structures that the learned potential PET-MAD proposed. Each functional has its own relaxations. A ferroelectric cell's permittivity is that of one frozen domain. So a dopant or strain that makes it more polar can lower it here, and yet raise it at room temperature, by bringing the Curie point nearer. No such permittivity has a check against measurements. Of the checks against measurements that bear on such cells, r²SCAN+rVV10 passed 2 and missed 1, as the members' records say."], "members": [{"member": "1", "r²SCAN+rVV10": 71.2, "PBEsol": 68.0, "LDA": 70.8}, {"member": "2", "note": "By formal charges, its ions' shifts give a polarisation in µC/cm² of 4 in r²SCAN+rVV10, 5.4 in PBEsol and 5.7 in the LDA.", "r²SCAN+rVV10": 59.8, "PBEsol": 56.4, "LDA": 59.0}, {"member": "3", "note": "Its own record lists a doubt.", "r²SCAN+rVV10": 52.9, "PBEsol": 49.6, "LDA": 52.0}, {"member": "∞, the perovskite", "r²SCAN+rVV10": 36.8, "PBEsol": 34.1, "LDA": 36.7}], "agreement": {"margin": 0.6, "all methods": {"on_each_member's_sign": {"agree": 4, "disagree": 0}, "on_each_pair's_order": {"agree": 6, "disagree": 0}}, "PBEsol against r²SCAN+rVV10": {"on_each_member's_sign": {"agree": 4, "disagree": 0}, "on_each_pair's_order": {"agree": 6, "disagree": 0}, "mean_difference": -3.15, "mean_absolute_difference_as_percent_of_the_mean_size": 5.7, "mean_absolute_difference_in_changes_between_members_as_percent_of_their_mean_size": 2.0}, "LDA against r²SCAN+rVV10": {"on_each_member's_sign": {"agree": 4, "disagree": 0}, "on_each_pair's_order": {"agree": 6, "disagree": 0}, "mean_difference": -0.55, "mean_absolute_difference_as_percent_of_the_mean_size": 1.0, "mean_absolute_difference_in_changes_between_members_as_percent_of_their_mean_size": 2.5}}}, {"quantity": "1000 over the mean static permittivity", "methods_and_checks": ["DFT in VASP at 0 K, in small ordered cells, from structures that the learned potential PET-MAD proposed. Each functional has its own relaxations. A ferroelectric cell's permittivity is that of one frozen domain. So a dopant or strain that makes it more polar can lower it here, and yet raise it at room temperature, by bringing the Curie point nearer. No such permittivity has a check against measurements. Of the checks against measurements that bear on such cells, r²SCAN+rVV10 passed 2 and missed 1, as the members' records say."], "members": [{"member": "1", "r²SCAN+rVV10": 51.2, "PBEsol": 48.4, "LDA": 51.2}, {"member": "2", "note": "By formal charges, its ions' shifts give a polarisation in µC/cm² of 4 in r²SCAN+rVV10, 5.4 in PBEsol and 5.7 in the LDA.", "r²SCAN+rVV10": 42.1, "PBEsol": 40.1, "LDA": 43.1}, {"member": "3", "note": "Its own record lists a doubt.", "r²SCAN+rVV10": 40.1, "PBEsol": 38.0, "LDA": 40.9}, {"member": "∞, the perovskite", "r²SCAN+rVV10": 36.2, "PBEsol": 33.2, "LDA": 35.5}], "agreement": {"margin": 0.5, "all methods": {"on_each_member's_sign": {"agree": 4, "disagree": 0}, "on_each_pair's_order": {"agree": 6, "disagree": 0}}, "PBEsol against r²SCAN+rVV10": {"on_each_member's_sign": {"agree": 4, "disagree": 0}, "on_each_pair's_order": {"agree": 6, "disagree": 0}, "mean_difference": -2.48, "mean_absolute_difference_as_percent_of_the_mean_size": 5.8, "mean_absolute_difference_in_changes_between_members_as_percent_of_their_mean_size": 7.9}, "LDA against r²SCAN+rVV10": {"on_each_member's_sign": {"agree": 4, "disagree": 0}, "on_each_pair's_order": {"agree": 6, "disagree": 0}, "mean_difference": 0.275, "mean_absolute_difference_as_percent_of_the_mean_size": 1.5, "mean_absolute_difference_in_changes_between_members_as_percent_of_their_mean_size": 12.6}}}, {"quantity": "the permittivity between fields of ±1 MV/cm normal to the film", "methods_and_checks": ["DFT in VASP at 0 K, in small ordered cells, from structures that the learned potential PET-MAD proposed. Each functional has its own relaxations. For such cells it has no check against measurements."], "members": [{"member": "1", "r²SCAN+rVV10": 14.2, "PBEsol": 14.7, "LDA": 14.1}, {"member": "2", "r²SCAN+rVV10": 16.7, "PBEsol": 17.7, "LDA": 17.0}, {"member": "3", "note": "Its own record lists a doubt.", "r²SCAN+rVV10": 18.9, "PBEsol": 20.2, "LDA": 19.2}, {"member": "∞, the perovskite", "r²SCAN+rVV10": 27.3, "PBEsol": 29.3, "LDA": 27.3}], "agreement": {"margin": 0.8, "all methods": {"on_each_member's_sign": {"agree": 4, "disagree": 0}, "on_each_pair's_order": {"agree": 6, "disagree": 0}}, "PBEsol against r²SCAN+rVV10": {"on_each_member's_sign": {"agree": 4, "disagree": 0}, "on_each_pair's_order": {"agree": 6, "disagree": 0}, "mean_difference": 1.2, "mean_absolute_difference_as_percent_of_the_mean_size": 6.2, "mean_absolute_difference_in_changes_between_members_as_percent_of_their_mean_size": 11.6}, "LDA against r²SCAN+rVV10": {"on_each_member's_sign": {"agree": 4, "disagree": 0}, "on_each_pair's_order": {"agree": 6, "disagree": 0}, "mean_difference": 0.125, "mean_absolute_difference_as_percent_of_the_mean_size": 0.9, "mean_absolute_difference_in_changes_between_members_as_percent_of_their_mean_size": 3.6}}}, {"quantity": "the gap, in eV", "methods_and_checks": ["DFT in VASP at 0 K, in small ordered cells, from structures that the learned potential PET-MAD proposed. Each functional has its own relaxations, but for the hybrids and any G₀W₀, which are on the r²SCAN+rVV10 structures. Of the checks against measurements that bear on such cells, HSE06 passed 1 and missed none, as the members' records say."], "members": [{"member": "1", "r²SCAN+rVV10": 4.36, "PBEsol": 3.72, "LDA": 3.65, "HSE06": 5.43, "dielectric-dependent hybrid": 6.12}, {"member": "2", "r²SCAN+rVV10": 4.8, "PBEsol": 4.2, "LDA": 4.17, "HSE06": 5.88, "dielectric-dependent hybrid": 6.51}, {"member": "3", "note": "Its own record lists a doubt.", "r²SCAN+rVV10": 4.76, "PBEsol": 4.17, "LDA": 4.17, "HSE06": 5.83, "dielectric-dependent hybrid": 6.43}, {"member": "∞, the perovskite", "r²SCAN+rVV10": 4.77, "PBEsol": 4.18, "LDA": 4.13, "HSE06": 5.85, "dielectric-dependent hybrid": 6.38}], "agreement": {"margin": 0.02, "all methods": {"on_each_member's_sign": {"agree": 4, "disagree": 0}, "on_each_pair's_order": {"agree": 3, "disagree": 0, "too_close_to_tell": 3}}, "PBEsol against r²SCAN+rVV10": {"on_each_member's_sign": {"agree": 4, "disagree": 0}, "on_each_pair's_order": {"agree": 4, "disagree": 0, "too_close_to_tell": 2}, "mean_difference": -0.605, "mean_absolute_difference_as_percent_of_the_mean_size": 12.9, "mean_absolute_difference_in_changes_between_members_as_percent_of_their_mean_size": 12.0}, "LDA against r²SCAN+rVV10": {"on_each_member's_sign": {"agree": 4, "disagree": 0}, "on_each_pair's_order": {"agree": 4, "disagree": 0, "too_close_to_tell": 2}, "mean_difference": -0.642, "mean_absolute_difference_as_percent_of_the_mean_size": 13.8, "mean_absolute_difference_in_changes_between_members_as_percent_of_their_mean_size": 27.8}, "HSE06 against r²SCAN+rVV10": {"on_each_member's_sign": {"agree": 4, "disagree": 0}, "on_each_pair's_order": {"agree": 5, "disagree": 0, "too_close_to_tell": 1}, "mean_difference": 1.07, "mean_absolute_difference_as_percent_of_the_mean_size": 23.0, "mean_absolute_difference_in_changes_between_members_as_percent_of_their_mean_size": 3.0}, "dielectric-dependent hybrid against r²SCAN+rVV10": {"on_each_member's_sign": {"agree": 4, "disagree": 0}, "on_each_pair's_order": {"agree": 5, "disagree": 0, "too_close_to_tell": 1}, "mean_difference": 1.69, "mean_absolute_difference_as_percent_of_the_mean_size": 36.1, "mean_absolute_difference_in_changes_between_members_as_percent_of_their_mean_size": 36.8}}}]}